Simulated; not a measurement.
{"formula": "Au4AlSn", "space_group": "C2/m", "property": "optical response and colour of a metal", "method": {"name": "r²SCAN", "program": "dft", "known_error": "In our tests on 21 metals, its reflectance near 633 nm missed the measured one by 4 percentage points in the median, but by 19 to 28 in copper, TiN and AuAl₂, and in an earlier test by 38 in VN."}, "notes": ["The spectrum is that of independent particles, without local fields or spin–orbit coupling. The free electrons' damping isn't calculated, but taken as 0.1 eV. The transitions between bands are smeared by 0.1 eV, and their lifetimes, which would smooth peaks and dips, are left out.", "A reflectance is a flat surface's at normal incidence, and the colour is that of its mirror reflection in daylight. They and ε are means over polarisations. The film is free-standing and has that mean ε, and the sunlight is AM1.5G. The sphere is far smaller than the wavelength, and a value for a range is a mean over photon energy.", "r²SCAN puts the filled d bands of Au too high, so any transitions from them begin too low, in a true metal by some tenths of an eV.", "The lowest plasmon is taken as the first energy at which ε₁ rises through zero with an ε₂ under 2, or under 5 if that zero is sharp. The strongest peak of energy loss can lie far higher. Over 8 eV ε₁ often grazes zero, so the plasmon can be many eV wide, and another zero could have counted. Its energy hasn't been tested against measurement."], "values": {"unscreened_plasma_energy_of_free_electrons_eV": 6.64, "least_unscreened_plasma_energy_over_polarisations_eV": 5.97, "polarisation_of_plasmon_and_onset": "in the direction in which the crystal conducts best", "lowest_plasmon_eV": 10.36, "interband_onset_eV": null, "reflectance_percent": {"450 nm": 68, "550 nm": 71, "633 nm": 72, "650 nm": 72}, "permittivity_at_633_nm": {"ε1": -16, "ε2": 20}, "interband_ε2": {"0.5 eV": 92, "0.75 eV": 66, "1 eV": 61, "1.25 eV": 43, "1.5 eV": 28, "2 eV": 19, "3 eV": 11, "5 eV": 4.6}, "plasmonic_quality_−ε1/ε2_at_633_nm": 0.82, "colour_CIELAB": {"L*": 87, "a*": 0, "b*": 2, "C*": 2}, "sunlight_absorbed_by_an_opaque_piece_percent": 25, "daylight_through_a_10_nm_film_percent": 21, "width_of_hyperbolic_range_eV": 0.0, "absorption_of_a_small_sphere_in_water_um2_per_um3": {"400 to 700 nm": 13, "700 to 1350 nm": 2.8}, "mean_interband_ε2_from_800_to_2500_nm": 56}, "structure": {"cell": {"a": 5.246, "b": 5.054, "c": 8.367, "beta": 92.38}, "sites": [["Au", "4i", 0.0289, 0, 0.6804], ["Au", "4i", 0.4485, 0, 0.1556], ["Al", "2a", 0, 0, 0], ["Sn", "2d", 0, 0.5, 0.5]], "relaxed_in": "r²SCAN", "starting_structure": "a calculated one from the Alexandria database"}, "ground_state": {"method": "r²SCAN", "program": "dft", "energy_above_hull_meV_per_atom": 69, "magnetic_order": "none"}, "notes_on_the_results": {"notes": ["The free electrons' plasma energy is 6.64 eV (7.2 along b, 6.7 at 20° from a and 6.0 at 22° from c). The plasmon is given for light polarised in the direction in which the crystal conducts best. With the transitions between bands, the lowest plasmon lies at 10.36 eV, where that polarisation's ε₁ rises through zero and ε₂, with the free electrons' part, is 2.0.", "For light polarised in the direction in which the crystal conducts best, the ε₂ of the transitions between bands is already over 1 at 0.3 eV, the lowest energy that is looked at, so no onset is given. A clear window, in which it stays under 1 just above the plasmon, is looked for only where the plasmon lies under 5 eV.", "At 633 nm, by axis, ε is −23 + 20i at 6° from a, −22 + 18i along b and −4.5 + 23i nearly perpendicular to the ab plane. Depending on the polarisation, the reflectance runs from 60 to 78%, a contrast of 19 points by the unrounded values.", "The absorption of a small sphere of it in water has no strong, clear peak between 0.5 and 5 eV, but rises to 109 μm² per μm³ by 5 eV. The sphere's plasmon needs ε₁ near −3.5 and a small ε₂."]}, "run_times": {"this_property": ["r²SCAN single point with independent-particle optics (6 atoms, 588 k-points, 147-point k-mesh for the optics, 81 bands, k·p interpolation between the k-points): 79 s on 4 vCPUs (Intel Xeon)."]}}